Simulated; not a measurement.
{"film": "amorphous Si₂N₂O", "guest": "Ta", "charge": "+1", "method": "Plane-wave PAW DFT in our DFT code, at Γ, in fixed periodic cells with one added atom of the guest. Many starts were proposed by a learned potential, and r²SCAN found every structure here, with a cutoff of 330 eV, coarse grids and a held total spin. Energies are single points at those structures, with a free spin and the program's search for lower electronic states, in r²SCAN, r²SCAN+rVV10 and PBEsol at 570 eV, and in HSE06 and DD-PBE0 at 510 eV. (The cutoffs are smooth, and the program's warnings quote their upper ends, 10% higher.) Another method may prefer another site, spin or path than r²SCAN's. DD-PBE0 is PBE0 with 1/ε∞ of exact exchange, here 0.3. A full shell with a wide gap was tested for a magnetic state only in r²SCAN. There is no spin–orbit coupling, and no thermal or zero-point term. A cell's highest filled and lowest empty Kohn–Sham levels are given where they lie at the guest, shifted for its images, which can put them outside the gap.", "cells": "The film is modelled by 6 periodic cells, with no surface, which were chosen from 32 for a low energy, a wide gap and few dangling bonds. First the learned potential PET-MAD-S 1.6 quenched 1 from the melt at a median rate of about 60 K/ps, with springs to keep hot anions from pairing; learned NEP potentials quenched 5 from the melt at a median rate of about 4 K/ps and a chosen density, with springs against gas molecules, and the learned PET-MAD-S 1.6 annealed those. r²SCAN, in an earlier build of our DFT code, then aged each by keeping whichever of over 100 local disturbances lowered it, and r²SCAN+rVV10 relaxed it to zero stress. This record uses 3 of them.", "check_against_measurements": "This film and charge haven't been checked. In the method's main check, which it missed, singly charged ions' barriers in SiO₂ and As₂Se₃ were about a quarter too low. Six looser comparisons were from 56% too low to 31% too high, and four disputed or doubtful measurements were missed by factors of 2 to 9.", "known_errors": "Cells' barriers scatter by a median 21% of their mean. A missed chain leaves a barrier too high, and a missed site too low. Searched twice as hard from another seed, 11 barriers under 2.8 eV moved by a mean of 7% (37% at worst). Higher ones are usually too high: 11 moved by a mean of 12% (39% at worst), mostly downwards. The RPA, at r²SCAN's structures, differed from 113 full shells' barriers by a mean of 4%, and VASP's r²SCAN from 14 barriers by 1%. In cells four times as large, 9 barriers at charge +1 moved by a mean of 1.4%, and 3 other saddles weren't found again. Real films have rarer and deeper traps, and other defects, than a few small cells do.", "film_alone": {"atoms_in_a_cell": {"N": 44, "O": 22, "Si": 44}, "density_g_per_cm3": 2.84, "r²SCAN_permittivity_at_Γ_as_a_median_of_three_cells": {"static": 6.3, "optical": 3.3}, "gap_at_Γ_eV": {"r²SCAN": 3.74, "r²SCAN+rVV10": 3.68, "PBEsol": 3.19, "HSE06": 4.68, "DD-PBE0": 5.89}, "flaws_summed_over_these_cells": {"O with 3 bonds": 1, "Si with 5 bonds": 1, "N with 4 bonds": 1, "N with 2 bonds": 1}}, "definitions": "A cell's barrier is the highest top on the lowest chain of hops found that takes the guest from its lowest site to a site at least 10 Å away, and counts from the lowest site. The search, in r²SCAN, pulled the guest from the low sites in many directions, ran elastic bands between some of them, converged the saddles that mattered, and relaxed to both sides of each. The other methods were run only at the first site and r²SCAN's one or two highest tops, so they can miss their own highest. It's that atom's own barrier, with no field and no other defect. The charge is the whole cell's, and the barrier has no correction for its images. The film's strain energy is that of its atoms as they stand, with the guest taken away, over the untouched film. Its lasting change compares the last site with the first, each emptied and relaxed. Two of the film's atoms count as bonded up to 0.33 Å over their covalent radii's sum, unless both are Si, Ge, B or P and they share two or more N, O or C neighbours. A bond is listed as broken or made only if their distance also changes by over 0.5 Å, and a metal's contacts with metals, Si or Ge aren't listed.", "this_charge's_mean_energy_over_the_stablest_at_mid-gap_eV": {"r²SCAN": 0.0, "HSE06": 0.0}, "methods_spread_percent_of_r²SCAN's": 6, "methods_agree_on_the_cells'_order": false, "by_cell": {"cell 1": {"search": "11 paths that a learned potential proposed, 492 pulls (192 of them drawing together atoms of the film that had lost a bond) and 17 bands met 219 sites and 64 converged saddles, in 18,263 force calls, of which the last 7,302 gained little or nothing.", "r²SCAN": {"lowest_site": {"film's_bonds_changed": {"broken": {"Si–N": 3}}, "neighbours_Å": "N 1.88, N 1.98, N 2.11, O 2.19, Si 2.63, N 2.91", "guest's_Bader_charge_e": 2.35, "cell's_moment_μB": 0, "lowest_empty_level": {"over_the_film's_valence_edge_eV": 2.0, "share_on_the_guest": 0.54}, "film's_strain_energy_eV": 10.64, "atoms_within_3.6_Å_of_the_guest_xyz": "N 0.27 1.74 -0.64; N 1.81 0.32 0.73; N -1.57 -0.64 1.25; O -1.24 -0.53 -1.73; Si 1.79 -0.97 -1.66; Si 1.72 2.07 0.32; N -2.49 1.49 -0.26; Si -2.89 0.42 1.11; O 0.17 -0.49 3.22; Si -2.59 0.72 -1.89; Si -1.30 -1.16 2.89; Si -0.66 -1.48 -3.08; N 1.01 -1.19 -3.21; Si 3.22 -0.23 1.58; Si 0.38 3.28 -1.44"}, "highest_top": {"distance_from_the_lowest_site_Å": 8.7, "film's_bonds_changed_since_then": {"broken": {"Si–N": 2}, "made": {"Si–N": 3}}, "neighbours_Å": "N 2.05, N 2.10, N 2.25, Si 2.42, Si 2.43, Si 2.43, N 2.56, O 2.76", "guest's_Bader_charge_e": 1.58, "cell's_moment_μB": 0, "highest_filled_level": {"over_the_film's_valence_edge_eV": 0.21, "share_on_the_guest": 0.21}, "lowest_empty_level": {"over_the_film's_valence_edge_eV": 1.62, "share_on_the_guest": 0.61}, "film's_strain_energy_eV": 6.9, "atoms_within_3.6_Å_of_the_guest_xyz": "N -1.46 0.41 1.37; N 2.09 -0.07 0.24; N 0.96 0.90 -1.82; Si 1.82 1.55 -0.36; Si 1.22 -0.90 -1.89; Si -1.76 -1.59 -0.52; N 0.69 2.24 1.03; Si -1.07 2.07 1.15; O -1.57 2.23 -0.41; N -2.43 -0.18 -1.49; O 0.21 -1.44 2.67; Si -2.70 -0.63 1.90; N -1.05 -3.06 -1.03; Si -2.87 1.50 -1.17; O 1.75 0.75 2.91; N 0.26 -1.67 -3.08; Si 1.70 -0.87 2.95; N -2.81 -1.96 0.80"}, "hops": [{"top_eV": 3.76, "neighbours_at_the_top_Å": "O 1.86, N 2.20, Si 2.33, O 2.41, N 2.46, Si 2.57, N 2.75", "next_site_eV": 2.3, "neighbours_there_Å": "N 2.13, O 2.19, N 2.20, O 2.34, Si 2.39, N 2.43, O 2.49", "guest_moves_Å": 2.9, "film's_largest_move_Å": 2.1, "lesser_sites_passed": 8}, {"top_eV": 3.7, "neighbours_at_the_top_Å": "O 2.02, O 2.14, N 2.37, N 2.39, N 2.40, Si 2.44, Si 2.56, N 2.82", "next_site_eV": 2.32, "neighbours_there_Å": "O 1.92, O 2.11, N 2.35, Si 2.35, N 2.41, N 2.56, Si 2.71, N 2.82", "guest_moves_Å": 0.8, "film's_largest_move_Å": 1.4, "lesser_sites_passed": 2}, {"top_eV": 3.15, "neighbours_at_the_top_Å": "O 1.91, O 2.04, N 2.18, Si 2.39, O 2.78", "next_site_eV": 1.09, "neighbours_there_Å": "N 2.13, N 2.22, O 2.44, N 2.44, Si 2.47, O 2.57, N 2.64", "guest_moves_Å": 4.1, "film's_largest_move_Å": 1.8, "lesser_sites_passed": 2}, {"top_eV": 3.8, "neighbours_at_the_top_Å": "N 2.05, N 2.10, N 2.25, Si 2.42, Si 2.43, Si 2.43, N 2.56, O 2.76", "next_site_eV": 2.19, "neighbours_there_Å": "N 2.01, N 2.09, N 2.16, O 2.30, Si 2.33, N 2.52, Si 2.56", "guest_moves_Å": 3.1, "film's_largest_move_Å": 1.0, "lesser_sites_passed": 3}, {"top_eV": 3.72, "neighbours_at_the_top_Å": "N 1.93, N 1.96, N 2.43, N 2.43, Si 2.55, N 2.65", "next_site_eV": 0.97, "neighbours_there_Å": "N 1.95, N 1.97, N 2.04, N 2.15, N 2.55", "guest_moves_Å": 1.4, "film's_largest_move_Å": 2.5, "lesser_sites_passed": 1}, {"top_eV": 2.9, "neighbours_at_the_top_Å": "N 2.01, N 2.19, O 2.19, O 2.26, N 2.41, Si 2.52", "next_site_eV": 1.83, "neighbours_there_Å": "N 1.97, O 2.22, O 2.29, N 2.39, Si 2.56, O 2.75", "guest_moves_Å": 3.8, "film's_largest_move_Å": 3.4, "lesser_sites_passed": 5}], "film's_bonds_changed_at_the_end": {"broken": {"Si–N": 1}, "made": {"Si–N": 3}}, "lasting_change_in_the_film_eV": 0.0}}, "cell 2": {"search": "9 paths that a learned potential proposed, 512 pulls (157 of them drawing together atoms of the film that had lost a bond) and 16 bands met 193 sites and 46 converged saddles, in 20,092 force calls, of which the last 7,781 gained little or nothing.", "r²SCAN": {"lowest_site": {"film's_bonds_changed": {"broken": {"Si–N": 1, "Si–O": 3}, "made": {"Si–N": 1, "Si–Si": 1}}, "neighbours_Å": "O 1.88, O 1.97, N 2.11, N 2.71", "cell's_moment_μB": 2.0, "guest's_Hirshfeld_moment_μB": 1.63, "highest_filled_level": {"over_the_film's_valence_edge_eV": 1.17, "share_on_the_guest": 0.69}, "film's_strain_energy_eV": 6.21, "atoms_within_3.6_Å_of_the_guest_xyz": "O -0.01 -0.92 1.64; O 0.09 0.33 -1.94; N 2.03 -0.53 -0.19; N -2.50 0.68 -0.78; Si 0.71 -0.69 -3.01; Si 2.86 0.24 -1.41; O 1.00 -2.12 -2.32; N -1.01 3.14 -0.03; Si -3.35 -0.22 0.52; Si -0.30 -2.31 2.49; N -2.68 -0.76 2.00; Si 3.17 -1.07 0.97; Si -2.50 2.39 -0.47; N 2.52 1.93 -1.49"}, "highest_top": {"distance_from_the_lowest_site_Å": 6.6, "film's_bonds_changed_since_then": {"broken": {"Si–N": 1, "Si–Si": 1}, "made": {"Si–N": 1, "Si–O": 3}}, "neighbours_Å": "O 2.23, N 2.34, O 2.36, O 2.53, O 2.77", "guest's_Bader_charge_e": 1.17, "cell's_moment_μB": 2.0, "guest's_Hirshfeld_moment_μB": 1.56, "highest_filled_level": {"over_the_film's_valence_edge_eV": 1.43, "share_on_the_guest": 0.51}, "lowest_empty_level": {"over_the_film's_valence_edge_eV": 2.75, "share_on_the_guest": 0.61}, "film's_strain_energy_eV": 1.67, "atoms_within_3.6_Å_of_the_guest_xyz": "O 1.18 -1.15 1.52; N 1.70 -1.17 -1.11; O -0.60 2.18 -0.67; O -1.06 -0.75 2.17; O -1.46 1.58 1.73; Si 2.50 -1.26 0.48; Si 2.44 0.48 -1.52; N 3.04 0.35 0.16; N -1.50 0.64 -2.61; Si -2.05 1.85 -1.55; Si 0.18 -1.64 2.77; N 1.38 1.25 -2.67; Si 1.18 -2.67 -1.81; Si -1.80 -2.88 -0.58; N -3.12 1.47 -0.29; N -0.13 -3.33 -0.96; Si -2.59 -1.29 1.99"}, "hops": [{"top_eV": 4.55, "neighbours_at_the_top_Å": "O 1.92, N 2.10, O 2.28, O 2.53, Si 2.59", "next_site_eV": 3.23, "neighbours_there_Å": "N 2.01, O 2.26, O 2.33, O 2.50, Si 2.62", "guest_moves_Å": 2.6, "film's_largest_move_Å": 1.1, "lesser_sites_passed": 3}, {"top_eV": 4.84, "neighbours_at_the_top_Å": "O 2.29, N 2.37, O 2.41, N 2.47, O 2.56", "next_site_eV": 2.47, "neighbours_there_Å": "O 1.90, N 2.12, O 2.13, N 2.39, Si 2.46", "guest_moves_Å": 3.8, "film's_largest_move_Å": 1.0, "lesser_sites_passed": 1}, {"top_eV": 4.51, "neighbours_at_the_top_Å": "O 1.88, O 1.93, O 2.12, Si 2.58, N 2.67, N 2.76, Si 3.04", "next_site_eV": 4.16, "neighbours_there_Å": "O 1.88, O 2.04, N 2.05, N 2.16, N 2.38, Si 2.56", "guest_moves_Å": 3.1, "film's_largest_move_Å": 2.1, "lesser_sites_passed": 2}, {"top_eV": 5.43, "neighbours_at_the_top_Å": "O 1.88, N 2.00, N 2.13, N 2.64, O 2.95", "next_site_eV": 4.48, "neighbours_there_Å": "O 2.29, N 2.29, O 2.31, Si 2.44, N 2.47, O 2.70, O 2.84, N 2.99", "guest_moves_Å": 2.5, "film's_largest_move_Å": 2.1, "lesser_sites_passed": 5}, {"top_eV": 5.49, "neighbours_at_the_top_Å": "O 2.23, N 2.34, O 2.36, O 2.53, O 2.77", "next_site_eV": 4.65, "neighbours_there_Å": "N 2.20, N 2.25, O 2.37, Si 2.39, N 2.39", "guest_moves_Å": 2.9, "film's_largest_move_Å": 0.4, "lesser_sites_passed": 2}, {"top_eV": 5.12, "neighbours_at_the_top_Å": "O 2.14, N 2.30, N 2.32, N 2.32, N 2.59, Si 2.60, Si 2.67", "next_site_eV": 3.61, "neighbours_there_Å": "N 2.10, O 2.30, N 2.33, N 2.41, N 2.44, Si 2.44, N 2.92", "guest_moves_Å": 3.3, "film's_largest_move_Å": 0.8, "lesser_sites_passed": 2}], "film's_bonds_changed_at_the_end": {"broken": {"Si–N": 2, "Si–Si": 1}, "made": {"Si–N": 1, "Si–O": 3}}, "lasting_change_in_the_film_eV": 0.26}}, "cell 3": {"search": "25 paths that a learned potential proposed, 1084 pulls (406 of them drawing together atoms of the film that had lost a bond) and 42 bands met 438 sites and 111 converged saddles, in 41,627 force calls, of which the last 7,742 gained little or nothing. It had gone on from a lower site that was found after it first ended.", "r²SCAN": {"lowest_site": {"film's_bonds_changed": {"broken": {"Si–N": 4, "Si–O": 2}, "made": {"Si–N": 2, "Si–O": 2, "Si–Si": 1}}, "neighbours_Å": "N 1.94, N 1.94, N 1.95, N 2.62, Si 2.70", "cell's_moment_μB": 0, "highest_filled_level": {"over_the_film's_valence_edge_eV": -0.61, "share_on_the_guest": 0.39}, "lowest_empty_level": {"over_the_film's_valence_edge_eV": 1.42, "share_on_the_guest": 0.58}, "film's_strain_energy_eV": 7.07, "atoms_within_3.6_Å_of_the_guest_xyz": "N -1.65 0.58 -0.82; N 0.78 -1.77 0.06; N 0.60 1.53 1.05; N 2.62 0.16 0.10; Si 0.30 -0.41 -2.65; Si -1.22 1.27 -2.34; Si 2.42 -1.59 0.58; Si 2.27 1.36 1.42; N -0.78 -1.88 -2.21; Si -2.78 1.20 0.27; Si 0.20 -2.81 -1.18; O -0.26 2.56 -2.00; Si -0.37 2.79 1.65; N 1.88 0.31 -2.83; N -3.11 -0.08 1.40; Si 2.91 0.89 -1.60; N -2.01 2.54 1.16"}, "highest_top": {"distance_from_the_lowest_site_Å": 5.5, "film's_bonds_changed_since_then": {"broken": {"Si–N": 3, "Si–O": 2, "Si–Si": 1}, "made": {"Si–N": 4, "Si–O": 2}}, "neighbours_Å": "N 1.94, O 2.24, N 2.32, Si 2.40, N 2.41, Si 3.16", "guest's_Bader_charge_e": 1.38, "cell's_moment_μB": 0.0, "guest's_Hirshfeld_moment_μB": 0.04, "highest_filled_level": {"over_the_film's_valence_edge_eV": 0.76, "share_on_the_guest": 0.54}, "lowest_empty_level": {"over_the_film's_valence_edge_eV": 2.01, "share_on_the_guest": 0.48}, "film's_strain_energy_eV": 5.12, "atoms_within_3.6_Å_of_the_guest_xyz": "N -1.76 0.81 0.14; O -0.27 -0.88 2.04; N -1.14 -0.69 -1.91; Si 0.98 -1.65 -1.44; N 1.52 -1.85 0.24; Si -1.93 0.79 -1.57; Si 1.25 -1.62 1.95; N 0.65 2.10 2.17; Si 0.00 3.03 -0.89; N -1.06 2.18 -2.03; Si -2.75 1.21 1.43; Si -1.78 -1.39 2.63; O 1.74 -1.24 -2.78"}, "hops": [{"top_eV": 4.3, "neighbours_at_the_top_Å": "N 1.90, N 2.21, N 2.37, Si 2.47, N 2.89", "next_site_eV": 3.15, "neighbours_there_Å": "N 2.16, N 2.28, N 2.31, N 2.34, O 2.46, Si 2.56, N 2.61, Si 2.69", "guest_moves_Å": 2.4, "film's_largest_move_Å": 1.7, "lesser_sites_passed": 6}, {"top_eV": 5.03, "top_is": "the highest point of a pull or a band, as no saddle converged", "neighbours_at_the_top_Å": "N 1.92, N 2.14", "next_site_eV": 2.25, "neighbours_there_Å": "N 2.07, N 2.10, N 2.13, N 2.26, Si 2.44", "guest_moves_Å": 4.1, "film's_largest_move_Å": 1.2, "lesser_sites_passed": 3}, {"top_eV": 3.31, "neighbours_at_the_top_Å": "N 2.01, N 2.05, N 2.27, O 2.32, Si 2.44, Si 2.45, Si 3.33", "next_site_eV": 1.8, "neighbours_there_Å": "N 1.94, N 2.06, N 2.12, Si 2.42, Si 2.62", "guest_moves_Å": 0.4, "film's_largest_move_Å": 1.2, "lesser_sites_passed": 3}, {"top_eV": 5.11, "neighbours_at_the_top_Å": "N 1.94, O 2.24, N 2.32, Si 2.40, N 2.41, Si 3.16", "next_site_eV": 2.95, "neighbours_there_Å": "N 2.02, N 2.17, O 2.24, Si 2.42, O 2.45, N 2.56, N 2.78", "guest_moves_Å": 3.8, "film's_largest_move_Å": 1.0, "lesser_sites_passed": 2}, {"top_eV": 4.87, "neighbours_at_the_top_Å": "O 2.19, N 2.26, N 2.30, N 2.41, O 2.60, N 2.92", "next_site_eV": 2.81, "neighbours_there_Å": "N 2.08, N 2.23, O 2.30, N 2.31, O 2.39, Si 2.61, Si 2.68, O 2.91", "guest_moves_Å": 2.3, "film's_largest_move_Å": 1.0, "lesser_sites_passed": 1}, {"top_eV": 4.4, "neighbours_at_the_top_Å": "N 2.23, O 2.25, N 2.36, Si 2.39, Si 2.48, N 2.55, O 2.56, O 2.73", "next_site_eV": 4.2, "neighbours_there_Å": "N 2.15, O 2.20, O 2.32, Si 2.42, Si 2.48, N 2.54, O 2.58, O 2.62", "guest_moves_Å": 1.6, "film's_largest_move_Å": 0.7}], "film's_bonds_changed_at_the_end": {"broken": {"Si–N": 4, "Si–O": 2, "Si–Si": 1}, "made": {"Si–N": 4, "Si–O": 2, "Si–Si": 1}}, "lasting_change_in_the_film_eV": -5.49}}}, "doubts": ["Some of these results are doubtful; see the notes after them."], "notes_on_the_results": {"doubts": ["At the highest top in cell 2, the state in HSE06 and DD-PBE0 has a moment of about 4 μB, but the structure was found with 2.", "At the highest top in cell 2, the program questions the state or energy in HSE06 and DD-PBE0 (changed_orbitals).", "At the highest top in cell 2, the program questions the state or energy in DD-PBE0 (unconfirmed_state).", "At the lowest site in cell 2, the guest binds to or undoes a flaw of the cell's own (O with 3 bonds, Si with 5 bonds), which may hold some of the charge, and may be rarer in a real film.", "At the lowest site in cell 3, the guest binds to or undoes a flaw of the cell's own (N with 2 bonds), which may hold some of the charge, and may be rarer in a real film."]}, "run_times": ["further relaxations at one charge, in r²SCAN at the searches' cutoff, in our DFT code, 3 runs (111 atoms): 79 to 121 s each on one H100.", "a stretch of the search for hops, in r²SCAN at the searches' cutoff, in our DFT code, 9 runs (111 atoms): 396 to 3,621 s each on one H100.", "searches for saddles and their ends with a learned potential, and not DFT, 8 runs (111 atoms): 431 to 789 s each on one shared H100.", "saddles from proposed paths, in r²SCAN at the searches' cutoff, in our DFT code, 4 runs (111 atoms): 324 to 385 s each on one H100.", "single points in r²SCAN, with the search for lower states, in our DFT code, 12 runs (110 to 111 atoms): 34 to 1,268 s each on 8 vCPUs (AMD EPYC 9755).", "single points in r²SCAN, then r²SCAN+rVV10, then PBEsol, with the search for lower states, in our DFT code, 9 runs (111 atoms): 198 to 1,034 s each on 8 vCPUs (AMD EPYC 9755).", "single points in HSE06, then DD-PBE0, with the search for lower states, in our DFT code, 9 runs (111 atoms): 30 to 80 s each on one H100.", "relaxations of the film with the guest taken out, in r²SCAN at the searches' cutoff, in our DFT code, 4 runs (110 atoms): 171 to 304 s each on 4 vCPUs (AMD EPYC 9755).", "bands that could complete a lower chain, in r²SCAN at the searches' cutoff, in our DFT code, 3 runs (111 atoms): 88 to 137 s each on one H100."]}